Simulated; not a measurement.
{"material": "WP₂ on 6H-SiC(000-1)", "family": "contacts to silicon carbide", "design": {"semiconductor": "6H-SiC", "face": "(000-1)", "contact": "WP2"}, "name": "WP₂ on 6H-SiC(000-1)", "semiconductor": "6H-SiC", "semiconductor_face": "(000-1)", "contact": "WP2", "contact_structure": "relaxed from COD 1537273", "contact_space_group": "Cmc2_1", "spin": "none, so any magnetic order is left out", "terminating_element": null, "segregated_element": null, "method": "Periodic cells of alternating semiconductor and contact, each with two interfaces and its own orientation of the contact, which takes the strain. The learned potential PET-MAD chose each cell's endings and arrangement. Our DFT code then relaxed all but the semiconductor's middle in r²SCAN (PAW, 480 eV). A barrier joins r²SCAN's Fermi level to the bulk's HSE06 band edges through the electrostatic potential in that middle, with spin–orbit coupling in the valence edge. It is the named face's, and the interface energy is the mean of that face's and the opposite one's. The interface energy is against the bulk semiconductor and the strained contact, whose strain energy is the learned potential's, at the chemical potentials given, which are in the middle of any range that is left free, and against the pure element for any added atoms. That with no reservoir has each cell at the potentials that favour it least, of those that the two crystals allow. A relaxation has settled once its forces are under 0.12 eV/Å and the next step promises under 0.03 eV, or once they are under 0.35 eV/Å and two steps have gained under 0.03 eV.", "check_against_measurements": {"summary": "This method failed its comparison with measurements on such contacts. Against 8 published barriers of cleanly laid or reacted contacts on bare 6H-SiC, it was 0.39 eV off (root mean square), and 0.18 eV too high on average. Seven more, on oxygen-covered 3C-SiC, were 0.71 eV too low. Over all 15, the difference between two contacts was 0.51 eV off, which is worse than the 0.41 eV of predicting none, and had the right sign in only 12 of 23 pairs that differ by 0.2 eV or more. Most compounds, and interface energies, are unchecked. The calculated gaps are 0.11 to 0.14 eV under the measured ones in Hara's thesis (Kyoto University). So these values are this method's, and aren't known to be a real contact's.", "properties": {}}, "notes": ["with one cell, the barrier is that of the arrangement found, and another search could give a different one", "on this polar face the barrier is rough, as the potential's slope in the semiconductor's middle is followed in a straight line to the face", "every interface is clean and at 0 K; the search lets the outer 3 to 4 Å of each crystal mix, which for a reactive metal can take up most or all of the contact, as that may be only 11 Å thick", "the search is short and can miss the lowest arrangement, and the barriers have no image lowering or band bending", "the k-mesh is shifted to leave out the zone's centre, so states at a band's very edge aren't sampled; a negative barrier means that the Fermi level lies in the band, and its size is rough", "VASP supplied the band edges' small steps from the k-mesh to the true extrema, and the spin–orbit shift", "the search could add or remove outer atoms, so the element that meets the contact needn't be the one that usually ends this face"], "electron_barrier_eV": 1.54, "hole_barrier_eV": 1.37, "hse06_band_gap_eV": 2.91, "interface_energy_J_per_m2": 1.54, "interface_energy_with_no_reservoir_J_per_m2": 1.54, "values_are": "means over the cells", "cells_without_a_result": 0, "barrier_standard_error_eV": 0.27, "barrier_standard_error_is": "from the 0.27 eV by which such a contact's cells usually scatter", "chemical_potentials_against_the_elements_eV": {"Si": -0.36, "C": -0.36, "W": -0.61, "P": -0.3}, "cells": [{"contact_face": "(010)", "contact_strains_percent": [6.8, -3.3], "area_angstrom2": 32.8, "formula": "C36P20Si36W10", "electron_barrier_eV": 1.54, "hole_barrier_eV": 1.37, "interface_energy_J_per_m2": 1.54, "rough_electron_barrier_at_the_opposite_face_eV": 1.08, "k_mesh": [6, 6, 1], "largest_force_eV_per_angstrom": 0.062, "relaxation_settled": true, "thickest_mixed_layer_angstrom": 0.0, "contact_atoms": 30, "contact_atoms_over_3.6_angstrom_from_the_semiconductors": 20, "structure_from_the_learned_potential": {"lattice_angstrom": [[6.153, 0.0, 0.0], [3.077, 5.329, 0.0], [2.251, 1.299, 36.888]], "species": ["W", "W", "P", "P", "P", "P", "W", "W", "P", "P", "Si", "Si", "Si", "Si", "C", "C", "C", "C", "Si", "Si", "Si", "Si", "C", "C", "C", "C", "Si", "Si", "Si", "Si", "C", "C", "C", "C", "Si", "Si", "Si", "Si", "C", "C", "C", "C", "Si", "Si", "Si", "Si", "C", "C", "C", "C", "Si", "Si", "Si", "Si", "C", "C", "C", "C", "Si", "Si", "Si", "Si", "C", "C", "C", "C", "Si", "Si", "Si", "Si", "C", "C", "C", "C", "Si", "Si", "Si", "Si", "C", "C", "C", "C", "P", "P", "W", "W", "P", "P", "P", "P", "W", "W", "P", "P", "P", "P", "W", "W", "P", "P", "P", "P"], "cartesian_positions_angstrom": [[5.959, 3.443, -15.47], [1.344, 0.779, -15.47], [4.985, 1.102, -15.184], [3.447, 3.766, -15.184], [7.315, 2.448, -13.592], [5.777, 5.112, -13.592], [8.234, 4.758, -13.351], [3.619, 2.094, -13.351], [5.764, 1.554, -12.383], [4.225, 4.218, -12.383], [7.72, 4.46, -10.547], [3.105, 1.796, -10.546], [4.6, 4.434, -10.242], [6.138, 1.769, -10.242], [1.569, 0.908, -9.776], [6.184, 3.572, -9.776], [3.044, 3.538, -9.76], [4.582, 0.873, -9.76], [3.062, 3.546, -7.879], [4.6, 0.882, -7.879], [1.553, 0.898, -7.862], [6.168, 3.563, -7.862], [3.078, 5.332, -7.266], [4.616, 2.667, -7.264], [6.152, 5.329, -7.237], [1.537, 2.665, -7.237], [0.001, 0.001, -5.359], [1.54, 2.665, -5.343], [6.155, 5.33, -5.343], [4.616, 2.666, -5.358], [4.618, 0.89, -4.724], [6.153, 3.552, -4.72], [1.538, 0.888, -4.72], [3.079, 3.554, -4.724], [4.615, 0.888, -2.831], [6.153, 3.553, -2.831], [1.538, 0.888, -2.831], [3.077, 3.553, -2.831], [3.077, 1.776, -2.204], [4.615, 4.441, -2.204], [6.153, 1.776, -2.204], [7.692, 4.441, -2.204], [3.077, 1.776, -0.317], [4.615, 4.441, -0.317], [6.153, 1.776, -0.317], [7.692, 4.441, -0.317], [0.0, 0.0, 0.307], [1.538, 2.664, 0.307], [6.153, 5.329, 0.307], [4.615, 2.664, 0.307], [0.0, 0.0, 2.2], [1.538, 2.664, 2.2], [6.153, 5.329, 2.2], [4.615, 2.664, 2.2], [3.077, 1.776, 2.831], [4.615, 4.441, 2.831], [6.153, 1.776, 2.831], [7.692, 4.441, 2.831], [3.076, 1.774, 4.717], [4.616, 4.44, 4.724], [6.155, 1.775, 4.723], [7.691, 4.438, 4.717], [4.613, 0.884, 5.342], [6.156, 3.552, 5.353], [1.541, 0.888, 5.353], [3.074, 3.549, 5.342], [3.069, 3.545, 7.228], [4.607, 0.88, 7.228], [6.162, 3.555, 7.249], [1.547, 0.89, 7.249], [4.613, 2.66, 7.835], [6.151, -0.005, 7.835], [1.542, 2.663, 7.889], [3.08, -0.001, 7.889], [0.019, 0.006, 9.709], [4.634, 2.67, 9.709], [7.665, 2.644, 9.824], [6.126, 5.309, 9.824], [3.082, 3.551, 10.364], [4.621, 0.886, 10.365], [1.513, 0.869, 10.414], [6.128, 3.533, 10.414], [3.511, 3.798, 12.121], [5.049, 1.134, 12.121], [1.272, 0.733, 12.582], [5.887, 3.397, 12.582], [1.993, 2.924, 13.465], [3.531, 0.259, 13.465], [0.371, 0.212, 14.77], [4.986, 2.877, 14.77], [2.817, 3.402, 15.852], [4.355, 0.737, 15.853], [6.468, 3.734, 16.16], [1.853, 1.069, 16.16], [8.773, 5.064, 17.688], [4.158, 2.4, 17.688], [6.675, 2.08, 17.998], [5.137, 4.745, 17.998], [7.317, 4.226, 19.113], [2.702, 1.561, 19.113], [5.769, 1.557, 20.298], [4.231, 4.222, 20.298]]}, "structure_relaxed_in_r2scan": {"lattice_angstrom": [[6.153, 0.0, 0.0], [3.077, 5.329, 0.0], [2.243, 1.293, 36.864]], "species": ["W", "W", "P", "P", "P", "P", "W", "W", "P", "P", "Si", "Si", "Si", "Si", "C", "C", "C", "C", "Si", "Si", "Si", "Si", "C", "C", "C", "C", "Si", "Si", "Si", "Si", "C", "C", "C", "C", "Si", "Si", "Si", "Si", "C", "C", "C", "C", "Si", "Si", "Si", "Si", "C", "C", "C", "C", "Si", "Si", "Si", "Si", "C", "C", "C", "C", "Si", "Si", "Si", "Si", "C", "C", "C", "C", "Si", "Si", "Si", "Si", "C", "C", "C", "C", "Si", "Si", "Si", "Si", "C", "C", "C", "C", "P", "P", "W", "W", "P", "P", "P", "P", "W", "W", "P", "P", "P", "P", "W", "W", "P", "P", "P", "P"], "cartesian_positions_angstrom": [[5.966, 3.446, -15.444], [1.351, 0.781, -15.444], [4.98, 1.1, -15.166], [3.441, 3.764, -15.166], [7.309, 2.444, -13.604], [5.77, 5.109, -13.604], [8.229, 4.752, -13.351], [3.614, 2.088, -13.351], [5.774, 1.558, -12.406], [4.236, 4.223, -12.406], [7.726, 4.462, -10.534], [3.111, 1.797, -10.534], [4.6, 4.433, -10.25], [6.138, 1.768, -10.25], [1.566, 0.905, -9.774], [6.181, 3.57, -9.774], [3.053, 3.54, -9.753], [4.591, 0.875, -9.753], [3.062, 3.545, -7.876], [4.6, 0.88, -7.876], [1.551, 0.896, -7.864], [6.166, 3.56, -7.864], [3.077, 5.33, -7.259], [4.615, 2.665, -7.259], [6.15, 5.328, -7.236], [1.535, 2.664, -7.236], [-0.0, 0.0, -5.358], [1.537, 2.664, -5.344], [6.152, 5.329, -5.344], [4.615, 2.665, -5.357], [4.615, 0.889, -4.723], [6.152, 3.552, -4.719], [1.537, 0.888, -4.719], [3.077, 3.553, -4.723], [4.615, 0.888, -2.831], [6.153, 3.553, -2.831], [1.538, 0.888, -2.831], [3.077, 3.553, -2.831], [3.077, 1.776, -2.204], [4.615, 4.441, -2.204], [6.153, 1.776, -2.204], [7.692, 4.441, -2.204], [3.077, 1.776, -0.317], [4.615, 4.441, -0.317], [6.153, 1.776, -0.317], [7.692, 4.441, -0.317], [0.0, 0.0, 0.307], [1.538, 2.664, 0.307], [6.153, 5.329, 0.307], [4.615, 2.664, 0.307], [0.0, 0.0, 2.2], [1.538, 2.664, 2.2], [6.153, 5.329, 2.2], [4.615, 2.664, 2.2], [3.077, 1.776, 2.831], [4.615, 4.441, 2.831], [6.153, 1.776, 2.831], [7.692, 4.441, 2.831], [3.077, 1.776, 4.717], [4.617, 4.442, 4.724], [6.156, 1.777, 4.724], [7.692, 4.441, 4.717], [4.614, 0.887, 5.34], [6.158, 3.555, 5.352], [1.543, 0.89, 5.352], [3.075, 3.551, 5.34], [3.07, 3.548, 7.226], [4.608, 0.883, 7.226], [6.165, 3.559, 7.248], [1.55, 0.894, 7.248], [4.613, 2.662, 7.831], [6.152, -0.002, 7.831], [1.547, 2.668, 7.889], [3.085, 0.004, 7.889], [0.015, 0.008, 9.701], [4.63, 2.672, 9.701], [7.66, 2.645, 9.822], [6.122, 5.31, 9.822], [3.083, 3.555, 10.366], [4.622, 0.891, 10.366], [1.505, 0.868, 10.404], [6.12, 3.532, 10.404], [3.534, 3.815, 12.112], [5.072, 1.151, 12.112], [1.292, 0.744, 12.595], [5.906, 3.409, 12.595], [1.992, 2.925, 13.482], [3.531, 0.261, 13.482], [0.354, 0.203, 14.786], [4.968, 2.867, 14.786], [2.806, 3.395, 15.887], [4.345, 0.731, 15.887], [6.469, 3.734, 16.173], [1.854, 1.069, 16.173], [8.761, 5.057, 17.696], [4.146, 2.393, 17.696], [6.666, 2.071, 17.989], [5.128, 4.736, 17.989], [7.309, 4.218, 19.116], [2.694, 1.554, 19.116], [5.766, 1.552, 20.286], [4.228, 4.216, 20.286]]}}], "run_times": ["structure search with the learned potential PET-MAD, 4 runs (99 to 201 atoms): 301 to 863 s each on 16 vCPUs (AMD EPYC, Intel Xeon).", "r²SCAN relaxation in our DFT code (102 atoms): 171 s on 16 vCPUs (Intel Xeon).", "r²SCAN single point in our DFT code (102 atoms): 330 s on 16 vCPUs (Intel Xeon)."]}